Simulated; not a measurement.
{"formula": "Zr2Pt2InBi", "space_group": "I-42d", "property": "elastic stiffness", "method": {"name": "r²SCAN, from the stresses under strains of about 1% with the atoms relaxed, at 0 K", "program": "dft", "known_error": "In our tests of r²SCAN on semiconductors and insulators without moments, the bulk modulus was typically 6% from the measured one (167 crystals), and the shear modulus 4%, mostly too high (57)."}, "notes": ["The constants are the independent ones, in Voigt's notation, with x along a and y in the plane of a and b.", "The first three moduli are a polycrystal's, as Hill's means of Reuss's and Voigt's bounds, and they give the sound speeds and the Debye temperature. The hydrostatic bulk modulus is a single crystal's, in the limit of zero pressure. The minimum conductivity is Cahill's estimate of what vibrations alone would carry in the same solid fully disordered, at high temperature, and isn't the crystal's.", "An elastically stable crystal can still have unstable vibrations.", "The values leave out spin–orbit coupling.", "The remaining notes are on the crystal's structure and ground state.", "In an intermetallic compound, boride, carbide or silicide of a transition metal, the gap in r²SCAN can be too wide as well as too narrow.", "With spin–orbit coupling a gap in r²SCAN is usually too narrow, so it needn't be nearer the real one than the gap without."], "structure": {"cell": {"a": 6.439, "c": 12.91}, "sites": [["Zr", "8c", 0, 0, 0.2448], ["Pt", "8d", 0.2449, 0.25, 0.125], ["In", "4a", 0, 0, 0], ["Bi", "4b", 0, 0, 0.5]], "relaxed_in": "r²SCAN", "starting_structure": "a calculated one from the Open Quantum Materials Database"}, "values": {"bulk_modulus_GPa": 133, "shear_modulus_GPa": 58.9, "young_modulus_GPa": 154, "poisson_ratio": 0.31, "elastically_stable": true, "elastic_constants_GPa": {"C11": 204, "C12": 99.0, "C13": 97.2, "C33": 200, "C44": 63.8, "C66": 63.6}, "density_g_per_cm3": 11.1, "hydrostatic_bulk_modulus_GPa": 133, "bulk_modulus_bounds_GPa": [133, 133], "shear_modulus_bounds_GPa": [58.6, 59.2], "universal_anisotropy_index": 0.05, "bulk_over_shear_modulus": 2.25, "young_moduli_along_x_y_z_GPa": [139, 139, 137], "linear_compressibilities_along_x_y_z_per_TPa": [2.47, 2.47, 2.6], "longitudinal_sound_speed_km_per_s": 4.36, "transverse_sound_speed_km_per_s": 2.3, "mean_sound_speed_km_per_s": 2.57, "debye_temperature_K": 272, "minimum_lattice_thermal_conductivity_W_per_m_K": 0.63}, "ground_state": {"method": "r²SCAN", "program": "dft", "energy_above_hull_meV_per_atom": 0, "magnetic_order": "none"}, "run_times": {"this_property": ["r²SCAN relaxation in a fixed cell for the elastic constants, 4 runs (12 atoms, 75 k-points, 4 steps): 17 to 26 s each on 16 vCPUs (AMD EPYC), summing to 88 s."]}}